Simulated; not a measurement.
{"defect": "a dangling bond on Si, backed by three O", "passivant": "F", "place": "6.1 Å into the amorphous SiO₂ from interface 1, Si(110) under nitrided SiO₂", "stack": "nitrided SiO₂ on Si(110)", "series": ["one dangling bond's passivants (at H133, a dangling bond on Si, backed by three O) in a stack of nitrided SiO₂ on Si(110), by the passivant", "F on the dangling bonds in a stack of nitrided SiO₂ on Si(110)", "F, at the dangling bond that H133 leaves in a stack of nitrided SiO₂ on Si(110), and in stacks of the same bonding, by the channel's share of Ge"], "model": "The clean cell has 235 atoms and is 10.9 × 11.5 Å in the plane. It repeats 19 Å of Si and 13 Å of amorphous SiO₂, with no vacuum. In the plane the Si has r²SCAN's lattice constant (a = 5.444 Å). The film is one small, fully bonded network of about 2.3 g/cm³, which stands in for the glass. It has five N atoms near interface 1 and three near interface 2, but its band edges and permittivity are taken as the pure oxide's. The channel's atoms with one, two and three bonds to O or N number 11, 0 and 0 at interface 1, and 10, 0 and 1 at interface 2. The cell is one of 48 networks that were annealed by switching bonds under a model of springs, with four H atoms on chosen sorts of site. The learned potential PET-MAD relaxed the lowest, and r²SCAN chose among eight for a low energy, a clean gap, a small field in the channel and a usual density. The cell was aged until 47 anneals and pushes with PET-MAD proposed nothing that r²SCAN put 0.01 eV lower. r²SCAN then relaxed its atoms and its period. A real interface has many local structures, and this is only one.", "method": "Plane-wave PAW DFT in our DFT code, with waves that fade out about a cutoff of 510 eV and end at 561, the one k-point (¼, ¼, ¼) and 0.01 eV of Gaussian smearing. The meta-GGA r²SCAN and the screened hybrid HSE06 each relaxed all the atoms, at a fixed lattice. The learned potential PET-MAD, which knows no charge, relaxed 12 starts of the bare defect and 40 with the passivant, and proposed their forms. Rough neutral single points, and then the relaxed states' orbitals, suggested which charges could be stable with the Fermi level between about -1.6 and 2.7 eV on HSE06's scale below. No charge past ±4 was tried, nor past ±2 in a cell that differs from the clean one only by an O atom or an added H. r²SCAN relaxed the likeliest forms, and any that were built by rule, with the charge +1, 0 or −1 when bare and 0 with the passivant. In each charge that the passivated one held, it also relaxed any new form among the lowest two that another learned potential found from those forms and 32 or more distortions. For the passivated defect that search had two rounds, whose starts and forms are counted together, repeats included. The second had more and other distortions, and handed up to twice as many forms to r²SCAN. HSE06 relaxed the lowest of them, and further starts. Each charge's lowest state was then solved again with a free spin and a search for lower electronic states. A charge counts only if it stays at the defect, and its periodic images are removed by this study's own solution of Komsa and Pasquarello's model for layered dielectrics. The single points are only of the charges that HSE06 holds. So small a cell can't show a shallow level. A layer's band edges are calculated apart, in the same functional on a k-mesh, and lined up by the potential at its inner atoms. They are the bulk material's, and lack a thin layer's confinement, though a monolayer's are those of the lone sheet. A crystal's have r²SCAN's shift from spin–orbit coupling, which nothing else has, and a glass's lie in the tails of its bands. No energy has vibrations or temperature.", "known_errors": "Against 10 measured activation energies of H₂'s reaction with dangling bonds and of the H's loss, with zero-point terms, HSE06 was 0.35 eV off on average (16% of their size). That missed our marks, but beat predicting no change between like cases. The others' mean misses were: HISS 0.36 eV (17%), r²SCAN 0.39 eV (18%). At the Si and Ge of a channel, its barriers counted from H₂ in the gas were on average 0.33 eV too low (21%), and its energies to free an H atom 0.48 eV too high (18%). Some of the measured barriers count from H₂ dissolved in the oxide, which could move that first error by 0.1 eV (6%) either way. Those are all in Si, SiGe, SiC or SiO₂, and no other material's, passivant's or step's energy was checked. r²SCAN's anharmonic X–H stretches were on average 2.6% from 12 measured ones, some of them on free surfaces. That failed our check, as it did no better between like cases than predicting no change. Against 10 measured levels of dangling bonds at Si and SiC under SiO₂, HSE06 was 0.58 eV off on average (28% of the gap). That failed our check, as it did no better between like cases than predicting no change. On Si its +1/0 levels were on average 0.31 eV too low (28%), and its 0/−1 levels 0.13 eV too high (12%). On SiC those of a C adatom over a second-layer C, which may not be the measured centre, were 2.01 eV too high (62%). Against 46 measured levels of main-group defects in bulk crystals, placed in the middle of such stacks' channels, HSE06 gave a value for 43, and was 0.13 eV off on average (7% of the gap). That missed our marks, but beat predicting no change between like cases. Against 24 measured levels of transition metals placed likewise, HSE06 was 0.18 eV off on average (13% of the gap). That passed our check. Against 9 measured levels in insulators, which are less surely assigned, HSE06 gave a value for 7, and was 0.54 eV off on average (8% of the insulator's calculated gap), mostly too low. That missed our marks, but beat predicting no change between like cases. Against 36 measured valence offsets at insulators, HSE06 was 0.73 eV off on average (36% of their size), mostly too low. That missed our marks, but beat predicting no change between like cases. HSE06's isotropic hyperfine couplings were a median of 22% from 9 measured ones. That missed our marks, but beat predicting no change between like cases. A 4×4 k-mesh moved r²SCAN's formation energies of seven defects by up to 0.03 eV (about 1%) in a stack on Si that is 12 Å wide, and a Si vacancy's by 0.18 eV (about 5%) in one of 11 Å. The search for forms had one round unless the method says two, and it can miss a lower one, above all in a glass. After one round, a harder search put some charge over 0.1 eV lower in r²SCAN in 18 of 70 random defects, by 0.55 eV on average (19% of those formation energies) and up to 1.3. After two, a third round did so in 8 of 50 others, by 0.47 eV on average (23% of those formation energies) and up to 1.0. A state with fewer than two unpaired electrons had our DFT code's light search for lower electronic states, and its standard one lowered none of 180 such states. In 139 defects, VASP's r²SCAN levels on the same structures differed by 0.02 eV on average (0.8% of the first layer's HSE06 gap). In 73 cases drawn at random, a wider search from another seed found a passivated form over 0.1 eV lower in r²SCAN for 21, by up to 3.44 eV (74% of its binding energy). In 69 cases, VASP's r²SCAN binding energy on the same structures differed by 0.03 eV on average (0.5%).", "notes": ["The stack was built round an H atom at this site, so a larger passivant may have less room than one that was there as the insulator grew.", "In each charge the search preferred forms in which the passivant stays as a cap on that atom. One with other bonds can be lower.", "The lone interstitial: In HSE06's charge −1 it brings the new bond Si166–F236.", "Bare: In HSE06 the search found a lower electronic state for charge −1, whose energy is given without a relaxation of its own.", "Bare: In charge +1 the atoms ended in different forms in HSE06 and r²SCAN, so part of their difference is one of structure.", "Bare: In HSE06 a small part of charge −1 lies in the stack's own bands.", "Bare: In HSE06 charge −1 has a partly filled orbital.", "Bare: The defect may have further levels in its own layer's wider gap, since a charge whose orbital lies in the bands of Si can't be kept on it here.", "Bare: At a level outside the gap of Si, one of the two charges would in time give its carrier to those bands. It stays at the defect here, since this thin cell's gap is wider or its own atoms hold it.", "With the passivant: No other charge was run, as no form had an orbital at the defect that could take one in that range. This cell can't show a shallow level.", "With the passivant: The defect may have further levels in its own layer's wider gap, since a charge whose orbital lies in the bands of Si can't be kept on it here."], "conventions": "Edges, levels and orbitals count from each functional's own valence edge of Si, where that layer comes nearest to the bare defect, though a lone interstitial inside that layer counts from the edge at its own place. A built-in field makes that edge vary with depth, which moves any energy that changes the charge. A binding energy is what it takes to remove the passivant, and a reaction energy is negative where passivation gives energy off. An energy at an edge or at mid-gap has the Fermi level there in Si, and each defect in its lowest held charge. Atoms keep their numbers in the clean stack, added ones follow those, and z runs across the layers. Each near atom is at its periodic image nearest the defect, so a bond may cross the cell's edge. An IAO charge is an atom's charge in our DFT code's intrinsic atomic orbitals.", "band_edges_eV": {"HSE06": {"Si": {"valence": 0.0, "conduction": 1.13}, "amorphous SiO₂": {"valence": -3.57, "conduction": 3.9}}, "HISS": {"Si": {"valence": 0.0, "conduction": 1.41}, "amorphous SiO₂": {"valence": -4.05, "conduction": 4.5}}, "TASK": {"Si": {"valence": 0.0, "conduction": 1.0}, "amorphous SiO₂": {"valence": -3.36, "conduction": 5.13}}, "r²SCAN": {"Si": {"valence": 0.0, "conduction": 0.76}, "amorphous SiO₂": {"valence": -3.0, "conduction": 3.37}}, "G₀W₀ from HSE06, in the bulk crystal, on HSE06's scale, with no like correction to the defect's levels": {"known_error": "G₀W₀'s edges aren't shown to be better than the hybrids'. It has no vertex terms or vibrations, its gap of Si is 1.41 eV, or 26% over the 1.12 measured at room temperature, and a start from r²SCAN made seven crystals' gaps 6 to 15% narrower.", "Si": {"valence": -0.55, "conduction": 0.86}}}, "binding_energy_eV": {"against a free F atom": {"with both in charge 0": {"HSE06": 6.92, "HISS": 7.07, "r²SCAN": 7.04}, "at the valence edge": {"HSE06": 6.55, "HISS": 6.49, "r²SCAN": 6.96}, "at mid-gap": {"HSE06": 6.92, "HISS": 7.07, "r²SCAN": 7.04}, "at the conduction edge": {"HSE06": 6.92, "HISS": 7.07, "r²SCAN": 7.04}}, "against interstitial F, as found at one place 5.9 Å into the amorphous SiO₂": {"at the valence edge, where HSE06 gives that the charge −1": {"HSE06": 3.92, "r²SCAN": 3.74}, "at mid-gap, where HSE06 gives that the charge −1": {"HSE06": 3.72, "r²SCAN": 3.44}, "at the conduction edge, where HSE06 gives that the charge −1": {"HSE06": 3.16, "r²SCAN": 3.06}}}, "reaction_energy_at_mid-gap_eV": {"exchanging atoms with F₂ molecules": {"HSE06": -6.14, "HISS": -6.43, "r²SCAN": -6.19}, "from HF, giving off 1/2 H₂": {"HSE06": -3.23, "HISS": -3.39, "r²SCAN": -3.37}}, "effect on the gap of Si": {"bare, it has a deep level in the gap; with the passivant, it is neutral across the gap": ["HSE06", "HISS", "r²SCAN"]}, "lowest_held_charges_as_the_Fermi_level_rises_through_that_gap": {"bare": {"HSE06": ["+1", "0"], "HISS": ["+1", "0"], "TASK": ["0"], "r²SCAN": ["+1", "0"]}, "passivated": {"HSE06": ["0"], "HISS": ["0"], "r²SCAN": ["0"]}}, "charge_transition_levels_eV": {"bare": {"+1/0": {"HSE06": 0.36, "HISS": 0.59, "TASK": 0.0, "r²SCAN": 0.08}, "0/−1": {"HSE06": 2.06, "HISS": 2.5, "TASK": 2.01}}, "passivated": "No deep level was found."}, "agreement_of_the_functionals": {"spread_of_the_binding_energy_at_mid-gap": "0.15 eV, or 2% of HSE06's binding energy", "all_give_the_reaction_with_the_elements_one_sign": true, "all_give_one_effect_on_the_gap": true}, "bare_at_mid-gap_in_HSE06": [{"charge": "0", "net_spin_moment_mu_B": 1, "atoms": [{"atom": "Si132", "bonds_angstrom": {"O198": 1.62, "O229": 1.631, "O235": 1.633}, "bond_angles_degrees": [106.9, 107.0, 110.3], "iao_charge": 1.38, "iao_charge_in_the_clean_stack": 1.57}], "largest_move_of_a_host_atom_angstrom": {"within 5 Å": 0.03, "beyond": 0.01}, "hirshfeld_spins": {"Si132": 0.68}, "hyperfine_couplings_MHz": [{"atom": "Si132", "isotope": "Si-29", "isotropic": -1088.7, "principal_values": [-1205.1, -1030.7, -1030.3]}, {"atom": "O198", "isotope": "O-17", "isotropic": -62.0, "principal_values": [-81.9, -52.5, -51.5]}, {"atom": "O235", "isotope": "O-17", "isotropic": -52.1, "principal_values": [-79.5, -39.0, -37.7]}, {"atom": "O229", "isotope": "O-17", "isotropic": -52.2, "principal_values": [-77.4, -40.2, -39.1]}], "localised_orbitals": [{"eV": -0.56, "spin": "up", "filling": 1.0, "share_on_the_near_atoms": 0.96, "largest_shares": {"Si132": 0.62, "O235": 0.1, "O229": 0.1}}], "included_correction_for_periodic_images_eV": 0.0}], "passivated_in_HSE06": [{"charge": "0", "net_spin_moment_mu_B": 0, "atoms": [{"atom": "F236", "bonds_angstrom": {"Si132": 1.577}, "iao_charge": -0.54}, {"atom": "Si132", "bonds_angstrom": {"F236": 1.577, "O198": 1.599, "O229": 1.608, "O235": 1.611}, "bond_angles_degrees": [106.9, 108.8, 109.0, 109.1, 110.5, 112.5], "iao_charge": 1.91, "iao_charge_in_the_clean_stack": 1.57}], "new_bonds_angstrom": {"Si132–F236": 1.58}, "largest_move_of_a_host_atom_angstrom": {"within 5 Å": 0.04, "beyond": 0.01}, "included_correction_for_periodic_images_eV": 0.0, "near_atoms_angstrom": {"F236": [-0.16, -0.62, 0.47], "Si132": [0.16, 0.62, -0.47], "O235": [-1.25, 1.28, -0.86], "O229": [0.98, 0.1, -1.75], "O198": [1.04, 1.7, 0.31], "O203": [2.66, -0.83, 1.1], "Si159": [-2.68, 1.43, -0.1], "Si161": [2.01, -1.05, -2.24], "O228": [-3.22, -0.01, 0.3], "Si165": [2.52, 2.14, 0.77], "O186": [1.18, -2.45, -2.05], "O234": [-2.45, 2.19, 1.32], "O215": [3.36, -1.08, -1.33], "O179": [3.68, 1.24, 0.03], "O184": [1.61, -1.04, 3.49], "Si139": [2.7, -1.66, 2.47], "O217": [-1.52, -3.46, -1.66], "O207": [-3.34, -2.24, 1.46], "O185": [-0.57, 1.77, -3.89]}}], "run_times": ["r²SCAN relaxation in our DFT code, 9 runs (234 to 235 atoms): 43 to 288 s each on 16 vCPUs (AMD EPYC, Intel Xeon).", "search of the defect's forms with the learned potential PET-MAD, 5 runs (234 to 236 atoms): 119 to 456 s each on 16 vCPUs (AMD EPYC, Intel Xeon).", "r²SCAN single point with a search for lower states in our DFT code, 3 runs (234 to 235 atoms): 89 to 165 s each on 16 vCPUs (AMD EPYC).", "r²SCAN rough single points on the proposed forms in our DFT code, 10 runs (234 to 236 atoms): 51 to 155 s each on 16 vCPUs (AMD EPYC, AMD EPYC 9755, Intel Xeon, Intel Xeon 6975P-C).", "HSE06 relaxation in our DFT code (235 atoms): 224 s on 16 vCPUs (AMD EPYC).", "HSE06 single point with a search for lower states in our DFT code, 4 runs (234 to 235 atoms): 28 to 105 s each on one H200.", "HSE06 relaxation in our DFT code, 5 runs (234 atoms): 15 to 31 s each on one H200.", "HISS single point with a search for lower states in our DFT code, 3 runs (234 atoms): 46 to 156 s each on one H200.", "HISS single point with a search for lower states in our DFT code, 2 runs (235 atoms): 45 to 48 s each on one H100.", "TASK single point with a search for lower states in our DFT code, 4 runs (234 to 235 atoms): 95 to 996 s each on 16 vCPUs (AMD EPYC, Intel Xeon).", "r²SCAN relaxation in our DFT code, 15 runs (235 to 236 atoms): 10 to 21 s each on one H100.", "relaxations with a learned potential, and not DFT, 4 runs (235 to 236 atoms): 6 to 8 s each on one shared H100.", "r²SCAN single point with a search for lower states in our DFT code, 2 runs (235 to 236 atoms): 11 s each on one H100.", "HSE06 relaxation in our DFT code, 2 runs (235 to 236 atoms): 14 to 16 s each on one H100.", "HSE06 single point with a search for lower states in our DFT code, 2 runs (235 to 236 atoms): 30 to 31 s each on one H100."]}